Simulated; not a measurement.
{"formula": "MnSc2Se2S2", "space_group": "Cm", "property": "piezoelectric response", "method": {"name": "r²SCAN, from the Berry phases and stresses of strained cells, the Born charges and the vibrations at Γ, at 0 K, with those charges from Berry phases, and with the electronic permittivity in PBEsol+U (U = 3.9 eV on Mn), in its magnetic order", "program": "dft", "known_error": "In our tests of r²SCAN on three crystals like wurtzite, d₃₃ was 2 to 20% from the measured one, and a soft crystal's coefficients, or those whose electrons' and atoms' parts largely cancel, can be much further off; none of those tests was on a magnet."}, "notes": ["The coefficients are the independent ones of one domain, in Voigt's notation, with x along a and y in the plane of a and b. e is for a held strain, and d for a free crystal. Both change sign in the inverted crystal.", "The remaining notes are on the crystal's structure and ground state.", "r²SCAN can choose the wrong magnetic order, or give one to a crystal that really has none."], "caution": "Some of these results are doubtful; see the notes after them.", "structure": {"cell": {"a": 13.877, "b": 3.757, "c": 6.545, "beta": 117.58}, "sites": [["Mn", "2a", 0, 0, 0], ["Sc", "2a", 0.262, 0, 0.3071], ["Sc", "2a", 0.7312, 0, 0.7543], ["Se", "2a", 0.1135, 0, 0.4644], ["Se", "2a", 0.369, 0, 0.053], ["S", "2a", 0.6335, 0, 0.0099], ["S", "2a", 0.867, 0, 0.5789]], "relaxed_in": "r²SCAN", "starting_structure": "a calculated one, made by putting other elements into a structure from the Materials Project or the Crystallography Open Database and relaxing it with the learned potential PET-OMat"}, "values": {"largest_longitudinal_e_C_per_m2": 0.15, "largest_longitudinal_d_pC_per_N": 2.6, "largest_shear_d_pC_per_N": 5.2, "size_of_hydrostatic_d_pC_per_N": 0.9, "largest_longitudinal_g_mV_m_per_N": 15.7, "largest_thickness_coupling_k2_percent": 0.1, "largest_shear_thickness_coupling_k2_percent": 0.5, "largest_clamped_film_e31f_C_per_m2": 0.2, "largest_harvesting_figure_GPa": 0.25, "e_C_per_m2": {"e11": 0.08, "e12": 0.04, "e13": -0.14, "e15": -0.05, "e24": 0.1, "e26": -0.05, "e31": 0.06, "e32": 0.12, "e33": -0.04, "e35": -0.1}, "d_pC_per_N": {"d11": 1.8, "d12": 0.6, "d13": -2.3, "d15": -1.3, "d24": 2.3, "d26": -2.4, "d31": 0.9, "d32": 1.2, "d33": -1.3, "d35": -2.6}, "elastic_constants_GPa": {"C11": 93.1, "C12": 27.7, "C13": 46.1, "C22": 126, "C23": 40.3, "C33": 108, "C44": 41.6, "C55": 40.4, "C66": 22.5, "C15": 0.2, "C25": 1.3, "C35": -0.9, "C46": -0.4}}, "ground_state": {"method": "r²SCAN", "program": "dft", "energy_above_hull_meV_per_atom": 32, "magnetic_order": "antiferromagnetic"}, "notes_on_the_results": {"notes": ["Perturbation theory here doesn't take r²SCAN with spin, so the electronic permittivity, on which k² and g rest in part, is PBEsol+U's. HSE06 gave no electronic permittivity. The response to a field didn't converge with the k-points of our usual mesh, and no finer one was run. So PBEsol stood in for HSE06, with a U of 3.9 eV on Mn. In our tests PBEsol+U's value was 8 to 34% above HSE06's in seven magnets, and 81% in one with a narrow gap, so it doesn't compare well with another crystal's in HSE06.", "The longitudinal e is largest in size along (x, y, z) = (0.50, 0.00, 0.87), at −0.15 C/m². Of that, −0.02 comes from the electrons with the atoms held, and −0.13 from the atoms' shifts, to which the vibration at 163 cm⁻¹ (41% Se, 28% Mn and 22% Sc, by kinetic energy) gives −0.24.", "A plate's most nearly longitudinal thickness vibration has a coupling k² of up to 0.1%, with the plate's normal along (x, y, z) = (0.51, 0.00, 0.86). Along it, the static permittivity with the cell held is 18.0, and the stiffness against stretching is 113 GPa. A shear thickness vibration's k² is up to 0.5%, with the normal along (x, y, z) = (0.87, 0.00, 0.49). Its motion is along (x, y, z) = (−0.59, 0.00, 0.81), with an e of 0.14 C/m² in size and a stiffness at zero field of 29.2 GPa. The static permittivity along that normal is 16.2.", "In a film that its substrate holds in the plane, the transverse coefficient e₃₁,f, which is the charge on its faces for a stretch in the plane, is up to 0.20 C/m² in size, with the film's normal along (x, y, z) = (0.50, 0.00, 0.86). With that normal, e₃₁,f is +0.20 C/m² for a stretch along (x, y, z) = (0.86, 0.00, −0.50), against +0.18 for one across that. Of the +0.20, +0.03 comes from the electrons with the atoms held, and +0.17 from the atoms' shifts, to which the vibration at 163 cm⁻¹ (41% Se, 28% Mn and 22% Sc, by kinetic energy) gives +0.34. The harvesting figure e₃₁,f²/ε is up to 0.25 GPa, with the normal along (x, y, z) = (0.52, 0.00, 0.85), where the film's relative permittivity is 18.0.", "In size, the largest longitudinal d is 2.6 pC/N, along (x, y, z) = (0.43, 0.00, 0.90). The largest voltage coefficient g of a plate with electrodes on its faces, which is d over the free crystal's permittivity, both along its normal, is 15.7 mV m/N, along (x, y, z) = (0.46, 0.00, 0.89). The largest shear coefficient of any cut is 5.2 pC/N in size, with the field along (x, y, z) = (0.85, 0.00, 0.53), and the shear in a plane that contains the field. The hydrostatic coefficient, which is the polarisation that an equal pressure on all sides gives, is 0.9 pC/N in size.", "For comparison, the crystal was relaxed again and calculated wholly in PBEsol, with a U of 3.9 eV on Mn. Its volume there is 2.2% smaller. Its gap on the k-mesh is then 0.86 eV. That gives a largest longitudinal e of 0.13 C/m² and d of 2.3 pC/N. That relaxation, and any run in PBEsol with phonons or Berry phases, count in this record's times, but not in its values.", "The remaining notes are on the crystal's structure and ground state.", "Without a U, the gap in r²SCAN of a compound with moments on an open d shell can be several times too narrow."]}, "run_times": {"this_property": ["r²SCAN finite-difference Γ-point phonons with their ground state (14 atoms, 80 k-points, spin-polarised): 15 min on 16 vCPUs (Intel Xeon).", "r²SCAN single point with Berry-phase polarisation, 38 runs (14 atoms, spin-polarised): from 33 s (135 k-points) to 1.8 min (180 k-points) on 16 vCPUs (Intel Xeon), summing to 39 min.", "HSE06 single point (14 atoms, 24 k-points, spin-polarised): 2.1 min on 16 vCPUs (Intel Xeon).", "HSE06 DFPT permittivity and Born charges with their ground state (14 atoms, 24 k-points, spin-polarised): 36 min on 32 vCPUs (Intel Xeon).", "PBEsol+U single point (14 atoms, 30 k-points, spin-polarised): 12 s on 4 vCPUs (AMD EPYC).", "PBEsol+U single point, 3 runs (14 atoms, spin-polarised): from 13 s to 28 s (both of those: 120 k-points) on 16 vCPUs, summing to 57 s.", "PBEsol+U single point with band energies, 4 runs (14 atoms, 120 k-points, spin-polarised): from 18 s (bands at 32 k-points) to 57 s (bands at 128 k-points) on 16 vCPUs, summing to 2.1 min.", "PBEsol+U DFPT permittivity and Born charges with their ground state (14 atoms, 80 k-points, 216-point k-mesh for the density and further k-points of its own for the field's response, spin-polarised): 5.0 min on 16 vCPUs (Intel Xeon).", "PBEsol+U relaxation, 2 runs (14 atoms, spin-polarised): 10 s (72 k-points, 2 steps) and 14 s (30 k-points, 6 steps) on 16 vCPUs (AMD EPYC).", "PBEsol+U DFPT Γ-point phonons, permittivity and Born charges with their ground state (14 atoms, 84 k-points, 180-point k-mesh for the density and further k-points of its own for the field's response, spin-polarised): 8.6 min on 16 vCPUs (Intel Xeon).", "PBEsol+U single point with Berry-phase polarisation, 9 runs (14 atoms, 336 k-points, spin-polarised): 27 to 70 s each on 16 vCPUs (Intel Xeon), summing to 7.4 min.", "Together these used 41 vCPU-hours."]}}